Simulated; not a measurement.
{"formula": "ZnFeO(PO4)", "space_group": "Cc", "property": "effective masses", "method": {"name": "r²SCAN+U without spin–orbit coupling or phonons, as the bare bands' conductivity masses, averaged over each edge's carriers at 300 K", "program": "The DFT code and BoltzTraP2 26.3.1"}, "notes": ["A carrier's mass is the harmonic mean over directions.", "The distance to the next band is the least at one k-point, among the states within 0.1 eV of the edge.", "The moments are held in their order, which a real crystal may have lost at 300 K. Another order, even of nearly the same energy, can halve or double a heavy mass.", "Values are capped at 50 mₑ. A heavier mass is only rough, and the interpolation's noise can make it far too light.", "These masses can depend strongly on the U, and with the same U two codes differed by a quarter in one of our tests. Real carriers in such a crystal may hop as small polarons, which are left out.", "The remaining notes are on the crystal's structure and ground state.", "In our tests on oxides, the gap in r²SCAN with a U missed measured ones by 0.5 eV on average, and was about as often too wide as too narrow.", "r²SCAN+U can choose the wrong magnetic order, or give one to a crystal that really has none."], "caution": "Some of these results are doubtful; see the notes after them.", "values": {"electron_mass_mₑ": "over 50", "electron_masses_by_direction_mₑ": {"along b": 41, "along [101]": "over 50", "at 4° from [10−1]": "over 50"}, "electron_density_of_states_mass_mₑ": 23, "effective_density_of_conduction_states_at_300_K_per_cm3": 2.8e+21, "distance_to_the_next_conduction_band_of_its_spin_eV": 0.0, "hole_mass_mₑ": 2.0, "hole_masses_by_direction_mₑ": {"along c": 0.86, "along b": 5.3, "normal to the bc plane": 8.2}, "hole_density_of_states_mass_mₑ": 4.7, "effective_density_of_valence_states_at_300_K_per_cm3": 2.6e+20, "distance_to_the_next_valence_band_of_its_spin_eV": 0.0}, "structure": {"cell": {"a": 7.364, "b": 8.032, "c": 7.07, "beta": 117.69}, "sites": [["Zn", "4a", 0, 0.188, 0], ["Fe", "4a", 0.002, 0.495, 0.2713], ["P", "4a", 0.0026, 0.1402, 0.5211], ["O", "4a", 0.0026, 0.4178, 0.0199], ["O", "4a", 0.0228, 0.2494, 0.355], ["O", "4a", 0.1828, 0.0135, 0.6231], ["O", "4a", 0.3208, 0.4847, 0.9152], ["O", "4a", 0.4831, 0.2532, 0.1912]], "relaxed_in": "r²SCAN+U (U = 2.5 eV on Fe)", "starting_structure": "a calculated one from the Alexandria database"}, "ground_state": {"method": "r²SCAN+U", "program": "dft", "energy_above_hull_meV_per_atom": 38, "magnetic_order": "antiferromagnetic"}, "notes_on_the_results": {"notes": ["Electrons: 40.6 mₑ along b, 51 along [101] and 700 at 4° from [10−1], with a harmonic mean of 66. Their density-of-states mass, with all bands and valleys, is 23.0 mₑ. At the edge's own wavevector, the next band of its spin lies 0.07 eV higher. Among the states within 0.1 eV of the edge, that vertical distance falls to zero.", "The magnetic cell is twice as large as the crystal's primitive cell. That folds the bands, so the next band can be the same one, brought from another wavevector."], "on_the_method": {"known_error": "We have no test on magnets or on bands as narrow as its electrons', whose masses depend strongly on the functional and the U, and whose real carriers often hop as small polarons."}}, "run_times": {"this_property": ["r²SCAN+U single point with band energies, 6 runs (32 atoms, 120 k-points, spin-polarised): from 56 s (bands at 19 k-points) to 3.5 min (bands at 320 k-points) on 16 vCPUs (AMD EPYC), summing to 14 min.", "BoltzTraP2, band interpolation and Boltzmann transport (32 atoms, 20 bands, 508 irreducible k-points): 36 s on 4 vCPUs (AMD EPYC).", "Together these used 3.7 vCPU-hours."]}}